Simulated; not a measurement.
{"formula": "LaCuSb", "space_group": "P-6m2", "property": "Mössbauer parameters", "of": {"nucleus": "121Sb"}, "method": {"name": "r²SCAN", "program": "dft", "known_error": "In our tests its isomer shifts missed 16 measured ones by 0.5 mm/s on average, and its quadrupole couplings missed 83 measured ones of various elements, three of them Sb's, by 10% in the median."}, "notes": ["The parameters are for atoms at rest. Velocities are for the γ ray of 37.13 keV. The coupling is eQVzz, for the ground level's tabulated quadrupole moment Q of −543 mb (Stone, IAEA, INDC(NDS)-0833, 2021).", "The isomer shift is against InSb, from the density at the nucleus by a straight line that is fitted to the measured shifts of 16 sites. In our tests that line put InSb itself at +0.47 mm/s, and not at zero. How well it ranks similar crystals hasn't been tested.", "Spin–orbit coupling is left out, which can move the gradients at and beside Sb. In our tests it moved some heavy elements' by next to nothing, and Bi's in Bi₂Se₃ by over half."], "caution": "The crystal's structure or ground state is in some doubt; see the notes after the results.", "values": {"sites": {"Sb": {"isomer_shift_mm_per_s": 2.11, "quadrupole_coupling_mm_per_s": 3.37, "Vzz_1e21_V_per_m2": -7.69, "asymmetry": 0, "Vzz_axis": "along c"}}}, "structure": {"cell": {"a": 4.41, "c": 4.434}, "sites": [["La", "1a", 0, 0, 0], ["Cu", "1d", "1/3", "2/3", 0.5], ["Sb", "1f", "2/3", "1/3", 0.5]], "relaxed_in": "r²SCAN", "starting_structure": "a calculated one from the Alexandria database"}, "ground_state": {"method": "r²SCAN", "program": "dft", "energy_above_hull_meV_per_atom": 124, "magnetic_order": "none"}, "notes_on_the_results": {"notes": ["By Löwdin's projections, Sb's valence shell holds 1.53 s and 3.96 p electrons, of which the p orbital along the axis of Vzz holds 1.36 electrons, and the two across it 1.30 each on average. These counts move charge from anions to cations, so they compare only between sites with like neighbours, and to about 0.03 electron. In our tests an imbalance of under 0.2 electron followed the gradient poorly. In a few test crystals an s electron was worth about −19 mm/s of shift, and a p electron +1.", "The remaining notes are on the crystal's structure and ground state.", "Another structure of this formula, one built by analogy with a form of LaAuSb, in space group P6_3/mmc, lies 31 meV per atom below the crystal."]}, "run_times": {"this_property": ["r²SCAN single point with electric field gradients (3 atoms, 25×25×25 k-mesh): 16 s on 16 vCPUs (Intel Xeon).", "r²SCAN single point with electric field gradients (3 atoms, 19×19×19 k-mesh): 51 s on 4 vCPUs (Intel Xeon).", "r²SCAN single point (3 atoms, 15×15×15 k-mesh): 61 s on 4 vCPUs (Intel Xeon).", "Together these used 12 vCPU-minutes."]}}